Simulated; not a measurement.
{"formula": "Mg5Au2Ge", "space_group": "Pbam", "property": "optical response and colour of a metal", "method": {"name": "r²SCAN", "program": "dft", "known_error": "In our tests on 21 metals, its reflectance near 633 nm missed the measured one by 4 percentage points in the median, but by 19 to 28 in copper, TiN and AuAl₂, and in an earlier test by 38 in VN."}, "notes": ["The spectrum is that of independent particles, without local fields or spin–orbit coupling. The free electrons' damping isn't calculated, but taken as 0.1 eV. The transitions between bands are smeared by 0.1 eV, and their lifetimes, which would smooth peaks and dips, are left out.", "A reflectance is a flat surface's at normal incidence, and the colour is that of its mirror reflection in daylight. They and ε are means over polarisations. The film is free-standing and has that mean ε, and the sunlight is AM1.5G. The sphere is far smaller than the wavelength, and a value for a range is a mean over photon energy.", "r²SCAN puts the filled d bands of Au too high, so any transitions from them begin too low, in a true metal by some tenths of an eV.", "The lowest plasmon is taken as the first energy at which ε₁ rises through zero with an ε₂ under 2, or under 5 if that zero is sharp. The strongest peak of energy loss can lie far higher. Over 8 eV ε₁ often grazes zero, so the plasmon can be many eV wide, and another zero could have counted. Its energy hasn't been tested against measurement."], "structure": {"cell": {"a": 6.344, "b": 11.209, "c": 4.345}, "sites": [["Mg", "2a", 0, 0, 0], ["Mg", "4g", 0.1484, 0.2744, 0], ["Mg", "4h", 0.1684, 0.6001, 0.5], ["Au", "4h", 0.0807, 0.8432, 0.5], ["Ge", "2c", 0, 0.5, 0]], "relaxed_in": "r²SCAN", "starting_structure": "a calculated one from the Alexandria database"}, "values": {"unscreened_plasma_energy_of_free_electrons_eV": 4.98, "least_unscreened_plasma_energy_over_polarisations_eV": 4.34, "polarisation_of_plasmon_and_onset": "along c", "lowest_plasmon_eV": 11.25, "interband_onset_eV": null, "reflectance_percent": {"450 nm": 66, "550 nm": 67, "633 nm": 68, "650 nm": 69}, "permittivity_at_633_nm": {"ε1": -13, "ε2": 21}, "interband_ε2": {"0.5 eV": 75, "0.75 eV": 73, "1 eV": 49, "1.25 eV": 36, "1.5 eV": 30, "2 eV": 20, "3 eV": 10, "5 eV": 3.3}, "plasmonic_quality_−ε1/ε2_at_633_nm": 0.64, "colour_CIELAB": {"L*": 86, "a*": 1, "b*": 0, "C*": 1}, "sunlight_absorbed_by_an_opaque_piece_percent": 29, "daylight_through_a_10_nm_film_percent": 21, "width_of_hyperbolic_range_eV": 0.0, "absorption_of_a_small_sphere_in_water_um2_per_um3": {"400 to 700 nm": 14, "700 to 1350 nm": 3.6}, "mean_interband_ε2_from_800_to_2500_nm": 52}, "ground_state": {"method": "r²SCAN", "program": "dft", "energy_above_hull_meV_per_atom": 77, "magnetic_order": "none"}, "notes_on_the_results": {"notes": ["The free electrons' plasma energy is 4.98 eV (5.2 along a, 4.3 along b and 5.3 along c). The plasmon is given for light polarised along c, where the crystal conducts best. With the transitions between bands, the lowest plasmon lies at 11.25 eV, where that polarisation's ε₁ rises through zero and ε₂, with the free electrons' part, is 0.95.", "For light polarised along c, the ε₂ of the transitions between bands is already over 1 at 0.3 eV, the lowest energy that is looked at, so no onset is given. A clear window, in which it stays under 1 just above the plasmon, is looked for only where the plasmon lies under 5 eV.", "At 633 nm, depending on the polarisation, it reflects 69% along a, 71% along b and 66% along c, a contrast of 6 points by the unrounded values.", "The absorption of a small sphere of it in water has no strong, clear peak between 0.5 and 5 eV, but rises to 158 μm² per μm³ by 5 eV. The sphere's plasmon needs ε₁ near −3.5 and a small ε₂."]}, "run_times": {"this_property": ["r²SCAN single point with independent-particle optics (16 atoms, 192 k-points, 96-point k-mesh for the optics, 195 bands, k·p interpolation between the k-points): 3.7 min on 4 vCPUs (Intel Xeon)."]}}